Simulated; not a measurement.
{"formula": "LaFeO3", "space_group": "Pnma", "property": "the gap in a hybrid made for molecules, with unscreened exchange at long range", "method": {"name": "a long-range corrected hybrid, starting from the crystal as relaxed in r²SCAN+U (U = 2.5 eV on Fe)", "program": "dft", "settings": {"hybrid": "LC-wPBE"}, "run_in": "LC-ωPBE", "as_run": ["The DFT code calculated the crystal as relaxed in r²SCAN+U, with no atom moved and in its magnetic order, in LC-ωPBE, which has no exact exchange at short range and 100% at long range, on PBE."], "in_general": "CAM-B3LYP (Yanai et al., 2004) and LC-ωPBE (Vydrov and Scuseria, 2006) lack a crystal's screening. Spin–orbit coupling and zero-point motion are left out. Allowing for those, in our tests CAM-B3LYP's gaps were 1 to 3 eV too wide in semiconductors and main-group oxides, and LC-ωPBE's 4 to 5, reaching 5 and 7 with partly filled d shells. CAM-B3LYP was within about 1 eV in alkali halides and alkaline-earth fluorides. The DFT code gives the levels and the moments. Our own scripts find the band edges, taking levels between the k-mesh's points from a like hybrid of shorter range."}, "notes": ["The DFT code calculated the crystal as relaxed in r²SCAN+U, with no atom moved and in its magnetic order, in LC-ωPBE, which has no exact exchange at short range and 100% at long range, on PBE."], "values": {"band_gap_by_LC-ωPBE_in_eV": 8.89}, "structure": {"cell": {"a": 5.588, "b": 7.869, "c": 5.557}, "sites": [["La", "4c", 0.0328, 0.25, 0.4928], ["Fe", "4a", 0, 0, 0], ["O", "4c", 0.4838, 0.25, 0.5769], ["O", "8d", 0.2154, 0.541, 0.716]], "relaxed_in": "r²SCAN+U (U = 2.5 eV on Fe)", "starting_structure": "a measured one from the Crystallography Open Database"}, "notes_on_the_results": {"notes": ["Band gap (LC-ωPBE): 8.89 eV, direct, at the zone-boundary point k = (0, 0.5, 0.5). r²SCAN+U's own gap is 2.69 eV, and direct. Here k is in the reciprocal axes of the conventional cell.", "Moments in LC-ωPBE: Fe 3.99 (3.93 before) μB, with a net moment of 0.00 μB per formula unit."]}, "run_times": {"this_calculation": ["LC-ωPBE single point (20 atoms, 36 k-points, spin-polarised): 3.6 min on 16 vCPUs (AMD EPYC).", "The DFT code, double-range-separated hybrid single point with band energies (20 atoms, 36 k-points, bands at 8 k-points, spin-polarised): 6.2 min on 16 vCPUs (Intel Xeon).", "Together these used 2.6 vCPU-hours."]}}